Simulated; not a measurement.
{"formula": "TiAl2", "space_group": "Cmmm", "property": "electric field gradients and quadrupole couplings", "method": {"name": "r²SCAN", "program": "dft", "known_error": "In our tests on 74 crystals, 83 quadrupole couplings of various elements lay typically 10% from the measured ones, and within 25% four times in five, though small ones can be far off."}, "notes": ["The gradients are for atoms at rest. Vzz is the tensor's principal value of largest size. A coupling is the size of eQVzz/h, for the isotope's tabulated quadrupole moment Q (Stone, IAEA, INDC(NDS)-0833, 2021). A site's number counts its element's sites in the structure's order."], "caution": "Some of these results are doubtful; see the notes after them.", "structure": {"cell": {"a": 3.915, "b": 12.065, "c": 3.992}, "sites": [["Ti", "4i", 0, 0.3436, 0], ["Al", "2a", 0, 0, 0], ["Al", "2c", 0.5, 0, 0.5], ["Al", "4j", 0, 0.1725, 0.5]], "relaxed_in": "r²SCAN", "starting_structure": "a measured one from the Crystallography Open Database"}, "values": {"sites": {"Ti": {"Vzz_1e21_V_per_m2": 1.86, "asymmetry": 0.84, "isotope": "49Ti", "quadrupole_coupling_size_MHz": 11.1, "highest_NQR_line_MHz": 2.2}, "Al1": {"Vzz_1e21_V_per_m2": 2.4, "asymmetry": 0.47, "Vzz_axis": "along c", "isotope": "27Al", "quadrupole_coupling_size_MHz": 8.52, "highest_NQR_line_MHz": 2.46}, "Al2": {"Vzz_1e21_V_per_m2": 2.65, "asymmetry": 0.4, "Vzz_axis": "along a", "isotope": "27Al", "quadrupole_coupling_size_MHz": 9.39, "highest_NQR_line_MHz": 2.73}, "Al3": {"Vzz_1e21_V_per_m2": 1.61, "asymmetry": 0.97, "isotope": "27Al", "quadrupole_coupling_size_MHz": 5.72, "highest_NQR_line_MHz": 1.52}}}, "ground_state": {"method": "r²SCAN", "program": "dft", "energy_above_hull_meV_per_atom": 0, "magnetic_order": "none"}, "notes_on_the_results": {"notes": ["By Löwdin's projections, Al1's p orbital along the axis of Vzz holds 0.65 electrons, and the two across it 0.81 each on average; Al2's p orbital along the axis of Vzz holds 0.65 electrons, and the two across it 0.83 each on average; Al3's p orbital along the axis of Vzz holds 0.71 electrons, and the two across it 0.83 each on average. These counts move charge from anions to cations, so they compare only between sites with like neighbours, and to about 0.03 electron. So small an imbalance says little about the gradient.", "At Ti, a coarser mesh of k-points may change the gradient by up to a quarter, or by 0.04 × 10²¹ V/m² where it is small.", "Where the asymmetry is near 1, Vzz's sign and axis say little."]}, "run_times": {"this_property": ["r²SCAN single point with electric field gradients (6 atoms, 4,200 k-points): 9 s on 16 vCPUs (AMD EPYC).", "r²SCAN single point with electric field gradients (6 atoms, 2,080 k-points): 15 s on 4 vCPUs (Intel Xeon).", "r²SCAN single point (6 atoms, 972 k-points): 7 s on 4 vCPUs (AMD EPYC).", "Together these used 3.9 vCPU-minutes."]}}